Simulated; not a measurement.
{"formula": "Ga4GeSb2Te", "space_group": "I-42m", "property": "point defect", "of": {"defect": "F on Te's site"}, "method": {"name": "HSE06 supercell at one k-point, with the atoms held where r²SCAN+rVV10 left them after a search in PBEsol, and corrected for its size", "program": "VASP 6.6.1, with our DFT code for the band gap and the permittivities, our DFT code for the step to the valence-band top, and pydefect 0.10.1 for the correction", "known_error": "Twenty donors' levels were 0.13 eV from measured ones on average, but the eight deeper than 0.1 eV were 0.3 off and the worst 1.2. Any check of this hybrid's levels against measurement, here or in the notes, used r²SCAN's step from the supercell's highest filled level to the valence-band top. None was repeated with the hybrid's own step, which is used here. That step is calculated in our DFT code, and is taken to be the same in VASP."}, "notes": ["Charges from +1 to −3 were calculated, in a supercell of 48 atoms whose images lie 11.3 Å apart. There, at one mean-value k-point, away from Γ, VASP relaxed 18 defect structures with PBEsol, and then, with r²SCAN+rVV10, the best at each charge that the defect held. A relaxation stops, often at its first step in the second functional, once it is predicted to gain under 4 meV more in the first or 8 meV in the second, and that gain is counted. One that runs out of steps may have up to 50 meV left. The size correction (after Kumagai and Oba) uses a static permittivity of 16.1 to 16.5 by axis.", "Only the nearest neighbours are listed, so longer bonds may be left out.", "The remaining notes are on the crystal's structure and ground state.", "The ground state's two gaps alone don't show whether spin–orbit coupling has inverted the bands.", "Without spin–orbit coupling, a narrow gap in r²SCAN+rVV10 of a compound of Sb, Te, Hg or Tl can be too wide as well as too narrow.", "With spin–orbit coupling a gap in r²SCAN+rVV10 is usually too narrow, unless the bands are inverted, so it needn't be nearer the real one than the gap without."], "structure": {"cell": {"a": 6.022, "c": 12.047}, "sites": [["Ga", "8i", 0.228, 0.228, 0.1223], ["Ge", "2a", 0, 0, 0], ["Sb", "4d", 0, 0.5, 0.25], ["Te", "2b", 0, 0, 0.5]], "relaxed_in": "r²SCAN+rVV10", "starting_structure": "a calculated one, made by putting other elements into a structure from the Materials Project or the Crystallography Open Database and relaxing it with the learned potential PET-OMat"}, "values": {"host_band_gap_eV": 0.91, "stable_charges": [1, -1], "transition_levels": [{"charges": "+1/-1", "above_valence_band_eV": 0.61, "below_conduction_band_eV": 0.3}]}, "ground_state": {"method": "r²SCAN+rVV10", "program": "our DFT code", "energy_above_hull_meV_per_atom": 5, "magnetic_order": "none"}, "notes_on_the_results": {"notes": ["VASP then ran HSE06 on five of the defect's structures and on the perfect cell, with the atoms held. Those are the states that were stable in r²SCAN or might become so, and the hybrid hasn't tested any other charge. The valence-band top is the perfect cell's highest level, moved by HSE06's own step from its k-point to the true top, and the gap of 0.9 eV is HSE06's by our DFT code. These values leave out spin–orbit coupling, which narrows the ground state's gap by 0.19 eV. The step from the perfect cell's highest filled level to the valence-band top is 0.52 eV, by two HSE06 runs in our DFT code on r²SCAN+rVV10's structures: the perfect supercell at its one k-point, and the crystal's own cell on a k-mesh. Having only one k-point shifts that level, usually downwards through the exact exchange, and counting the step from it cancels that error.", "As the Fermi level rises through the gap, the defect's charge goes from +1 to −1. (+1/−1) lies 0.61 eV above the valence-band top and 0.30 eV below the conduction-band bottom. It takes more than one electron at once (negative U), and there the charge 0 lies 0.23 eV higher.", "Counting from the valence-band top, the study from r²SCAN+rVV10's energies, in the same gap, has (+1/−1) at 0.41 eV; (−1/−3) at 0.86 eV.", "At a charge of +1, it has 2 Ga at 2.03 to 2.08 Å, where Te had 4 Ga at 2.75 Å (of which 2 Ga are now 3.74 to 3.84 Å away), and lies 1.0 Å off the site. At a charge of −1, it has 2 Ga at 2.06 Å, where Te had 4 Ga at 2.75 Å (of which 2 Ga are now 3.17 to 3.22 Å away), and lies 1.3 Å off the site, and 2 Ga atoms have moved 0.8 Å towards the defect's site."]}, "run_times": {"this_property": ["Our DFT code, r²SCAN single point, 2 runs (8 atoms): 8 s (75 k-points) and 9 s (200 k-points) on 4 vCPUs (Intel Xeon).", "Our DFT code, r²SCAN single point with band energies, 3 runs (8 atoms, 5×5×5 k-mesh): from 9 s (bands at 4 k-points) to 20 s (bands at 70 k-points) on 4 vCPUs (Intel Xeon), summing to 39 s.", "Our DFT code, HSE06 single point with band energies (8 atoms, 75 k-points, bands at 1 k-point): 53 s on 16 vCPUs (AMD EPYC).", "Our DFT code, r²SCAN DFPT Γ-point phonons, permittivity and Born charges with their ground state (8 atoms, 200 k-points, further k-points of its own for the field's response): 2.4 min on 16 vCPUs (Intel Xeon).", "pydefect, finite-size charge corrections, 23 runs: 2 to 3 s each on 4 vCPUs (AMD EPYC), summing to 57 s.", "Our DFT code, HSE06 single point of the perfect supercell for the step to the valence-band top (48 atoms, 1 k-point): 55 s on 16 vCPUs (Intel Xeon).", "Our DFT code, HSE06 single point with band edges for the step to the valence-band top (8 atoms, 100 k-points): 18 s on 16 vCPUs (Intel Xeon).", "Its runs, timed or not, include those on the perfect crystal, and the semilocal search for the defect's structures."]}}